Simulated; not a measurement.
{"formula": "RbMnThS3", "space_group": "Cmcm", "property": "Bader charges", "method": {"name": "r²SCAN+rVV10, with Bader's analysis of the density", "program": "our DFT code", "known_error": "In our tests on over 100 crystals, our DFT code's and VASP's mean charges of an element differed by 0.01 e in the median, and by about 0.3 e at most, in perchlorates, where our DFT code's match a calculation with all the electrons."}, "notes": ["Sites are numbered by element in the order of the structure's list, and are given only where an element's atoms differ by 0.05 e or more.", "A Bader charge is not an oxidation state: in a salt it's usually smaller, and in an alloy it also counts how the atoms share the space.", "Our own script averages the atoms' charges, and gives any maximum of the density on a bond between two like atoms of a non-metal or metalloid to those atoms.", "Electrons between the atoms, as in an electride, count as an atom's unless the density has a maximum there.", "The values leave out spin–orbit coupling.", "The remaining notes are on the crystal's structure and ground state.", "Without a U, r²SCAN+rVV10 can turn an insulating sulfide or selenide with moments into a metal, as r²SCAN did GaV₄S₈ in our tests, though most such metals had no gap in HSE06 either.", "r²SCAN+rVV10 can give a metal moments that are too large, or that the real one lacks, and can choose the wrong order."], "caution": "The crystal's structure or ground state is in some doubt; see the notes after the results.", "values": {"mean_charges_e": {"Rb": 0.83, "Mn": 0.92, "Th": 2.19, "S": -1.31}, "charges_of_unlike_sites_e": {"S1": -1.36, "S2": -1.28}, "mean_basin_volumes_Å3": {"Rb": 27.7, "Mn": 13.7, "Th": 21.3, "S": 32.0}}, "structure": {"cell": {"a": 4.136, "b": 14.32, "c": 10.715}, "sites": [["Rb", "4c", 0, 0.2616, 0.25], ["Mn", "4c", 0, 0.534, 0.25], ["Th", "4a", 0, 0, 0], ["S", "4c", 0, 0.9445, 0.25], ["S", "8f", 0, 0.3753, 0.5643]], "relaxed_in": "r²SCAN+rVV10", "starting_structure": "a calculated one from the Open Quantum Materials Database"}, "ground_state": {"method": "r²SCAN+rVV10", "program": "our DFT code", "energy_above_hull_meV_per_atom": 63, "magnetic_order": "ferromagnetic", "kind_of_order_is_decided_in_this_method": false}, "notes_on_the_results": {"notes": ["The remaining notes are on the crystal's structure and ground state.", "The magnetic order is undecided, since the lowest states are too close to rank with confidence."]}, "run_times": {"this_property": ["Our DFT code, r²SCAN+rVV10 single point with Bader charges (12 atoms, 288 k-points, spin-polarised): 78 s on 16 vCPUs (Intel Xeon)."]}}